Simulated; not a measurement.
{"material": "amorphous Ge₂₈Te₇₂", "nominal_atomic_percent": {"Ge": 28.0, "Te": 72.0}, "how_its_cells_were_made": "A learned potential (a NEP) cooled 6 melts of about 100 atoms (starting temperature 1200 K) at 0.7 K/ps, under 0.3 GPa, and another, PET-MAD, annealed them. VASP, in r²SCAN+rVV10 without spin, then relaxed each glass's atoms and volume at 0 K. The melts were cooled under a load, which was chosen to bring six trial glasses near their measured densities. So fast a quench leaves more disorder than a real glass has, and the composition may really crystallise or unmix.", "cell": "Number 2 of 6. One cell's values scatter about the glass's.", "atoms_in_the_cell": {"Ge": 28, "Te": 72}, "structure": {"method": "A learned potential's quench, last relaxed in r²SCAN+rVV10 by our DFT code.", "cubic_cell_side_angstrom": 15.017, "positions_angstrom": {"Ge": [[3.79, 7.17, 0.66], [12.3, 11.93, 1.62], [14.91, 14.87, 5.71], [12.26, 1.15, 8.28], [7.28, 12.98, 1.49], [3.59, 2.41, 10.17], [8.89, 11.93, 13.3], [9.28, 2.83, 1.35], [0.59, 14.61, 12.58], [13.84, 11.36, 5.2], [1.21, 12.75, 1.97], [14.91, 1.59, 0.55], [10.26, 8.46, 9.24], [0.15, 9.09, 1.72], [8.98, 11.46, 4.78], [2.78, 13.91, 10.08], [13.1, 4.86, 1.03], [11.25, 7.88, 11.52], [4.66, 10.57, 3.0], [7.15, 9.02, 7.02], [0.78, 5.93, 13.82], [0.43, 4.88, 2.21], [8.93, 5.41, 11.3], [6.37, 4.15, 0.01], [3.27, 4.7, 4.87], [5.9, 12.46, 11.07], [4.8, 5.56, 12.01], [5.42, 3.0, 7.24]], "Te": [[3.24, 9.31, 6.08], [8.47, 2.6, 8.46], [2.39, 6.4, 11.52], [1.94, 0.22, 14.73], [6.54, 5.67, 10.07], [14.39, 3.5, 13.83], [9.05, 7.52, 13.01], [14.16, 4.49, 9.61], [10.28, 12.38, 11.11], [4.81, 14.84, 7.81], [7.95, 13.48, 9.66], [11.16, 2.13, 3.03], [4.88, 13.79, 2.08], [6.64, 10.61, 12.7], [4.9, 7.76, 2.86], [10.72, 11.94, 6.73], [12.43, 9.81, 3.34], [1.24, 6.25, 4.29], [13.61, 6.28, 12.13], [1.09, 1.21, 10.54], [3.52, 11.61, 0.68], [9.42, 9.72, 2.84], [6.8, 0.99, 10.25], [0.81, 9.73, 9.5], [12.99, 14.72, 12.84], [5.59, 5.56, 5.81], [10.71, 10.4, 14.66], [0.75, 7.94, 7.33], [12.01, 9.62, 7.64], [9.56, 6.2, 8.01], [11.79, 6.32, 3.51], [7.99, 9.76, 9.35], [3.34, 9.23, 10.48], [0.52, 13.22, 7.66], [10.5, 2.99, 14.06], [7.03, 1.56, 1.11], [12.89, 14.92, 0.57], [3.2, 13.15, 6.06], [6.54, 2.33, 4.84], [0.21, 2.36, 3.02], [8.9, 7.59, 5.7], [13.28, 6.59, 7.89], [1.42, 12.29, 11.83], [8.01, 3.41, 12.9], [12.23, 10.31, 12.29], [9.93, 0.7, 7.12], [1.23, 10.76, 3.88], [2.69, 4.7, 0.74], [14.56, 11.32, 0.25], [8.3, 14.21, 14.41], [10.31, 6.66, 0.94], [2.19, 0.12, 4.4], [4.28, 3.11, 12.72], [8.11, 5.13, 1.99], [13.18, 13.77, 4.08], [2.1, 8.87, 14.68], [2.63, 2.9, 6.64], [10.58, 4.17, 4.75], [13.93, 2.12, 6.57], [4.5, 11.45, 9.1], [4.81, 7.68, 7.64], [8.94, 13.74, 3.42], [6.48, 11.12, 5.59], [4.7, 14.5, 12.11], [11.91, 2.96, 10.19], [13.25, 7.37, 14.94], [6.94, 10.35, 1.4], [2.54, 4.69, 8.97], [12.99, 13.76, 8.97], [5.82, 6.98, 13.98], [4.39, 3.4, 2.88], [6.73, 14.68, 5.7]]}}, "density": {"method": "The volume that VASP's r²SCAN+rVV10 gave after the learned potential's quench.", "known_error": "It was about 4% under the measured density in 32 chalcogenide glasses and films.", "g_per_cm3": 5.5}, "thermal_conductivity": {"method": "Calculated by the harmonic theory of Allen and Feldman, in r²SCAN+rVV10 without spin, by our plane-wave PAW DFT code. That relaxed the cell's atoms again at its volume, to 0.003 eV/Å, and found its force constants by perturbation theory, at 300 eV and Γ. They were interpolated to 4×4×4 wavevectors, with the long-ranged forces of the Born charges. A mode's diffusivity sums its couplings to the others by the heat flux, and we gave that sum's delta function a Gaussian's standard deviation of 0.28 meV, which is four spacings of the lower half of the modes. The modes have Bose–Einstein statistics, and the structure is frozen at every temperature. Anharmonicity, the long free paths of sound waves, any electrons' heat and a film's interfaces are left out.", "known_error": "It usually reads low, and it failed its check on changes. For about 35 chalcogenide glasses and films at room temperature, it gave a median of about 0.75 of the measured value, and 0.6 to 1.15 for eight in ten. Most bulk selenides read about 0.7, as did Ge₂Sb₂Te₅, the best-measured film, while one laboratory's films and two Te-rich glasses mostly read high. It followed the changes among bulk Ge–Ga–Se glasses, but among like tellurides it did worse than assuming none. Other temperatures are unchecked, and many such glasses soften or crystallise below 600 K.", "at_300_k_w_per_m_k": 0.133, "along_x_y_and_z_at_300_k_w_per_m_k": [0.143, 0.124, 0.132], "by_temperature_w_per_m_k": {"100 K": 0.126, "150 K": 0.13, "200 K": 0.132, "250 K": 0.133, "300 K": 0.133, "400 K": 0.133, "500 K": 0.134, "600 K": 0.134}}, "dielectric_response": {"method": "Perturbation theory in r²SCAN+rVV10 by our DFT code, on one shifted k-point, with the ions' part from the harmonic modes at Γ. One soft mode can dominate that part in a cell.", "known_error": "These weren't checked against measurements, and defect levels in a quenched cell's gap can inflate them. In 99 chalcogenide cells the electronic constant was a median 6% above that of a method in VASP, and the static one 9%. In this cell, the program warned that the k-points may be too few for this response.", "electronic_dielectric_constant": 21.8, "static_dielectric_constant": 43.9, "mean_born_charges_e": {"Ge": 2.21, "Te": -0.86}}, "run_times": ["r²SCAN+rVV10 relaxation, perturbation theory with a field and Allen–Feldman sums in our DFT code (100 atoms): 3,234 s on 16 vCPUs (AMD EPYC)."]}